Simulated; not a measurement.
{"formula": "CaTiF5", "space_group": "C2/c", "property": "band gap and magnetic moments under pressure", "method": {"name": "r²SCAN+U (U = 1.4 eV on Ti), from cells of slightly less and more volume with the shape and atoms relaxed, at 0 K", "program": "dft", "known_error": "In our tests of r²SCAN on nine mostly stiff crystals without moments, the gap's dE/d ln V was on average 1.0 eV from the measured one and its dE/dP 7 meV per GPa, though a soft crystal's error per GPa can be many times that, and those tests say nothing of a magnet's slopes."}, "notes": ["The remaining notes are on the crystal's structure and ground state.", "In our tests on five chlorides and bromides, the gap in r²SCAN with a U was up to 1.5 eV too narrow. We have tested no fluoride, whose gap may be several eV too narrow.", "r²SCAN+U can choose the wrong magnetic order, or give one to a crystal that really has none.", "A U can give moments to a compound with one d electron that really has none, as it does the metal SrVO₃, and VO₂, whose ions really pair."], "caution": "Some of these results are doubtful; see the notes after them.", "values": {"gap_slope_with_pressure_meV_per_GPa": -8.7, "gap_slope_with_log_volume_eV": 0.68, "least_direct_gap_slope_with_log_volume_eV": 0.68, "log_moment_slope_with_log_volume": 0.05, "hydrostatic_bulk_modulus_GPa": 77.3}, "structure": {"cell": {"a": 9.088, "b": 6.613, "c": 7.679, "beta": 114.88}, "sites": [["Ca", "4e", 0, 0.4579, 0.25], ["Ti", "4a", 0, 0, 0], ["F", "4e", 0, 0.0966, 0.25], ["F", "8f", 0.0115, 0.3013, 0.9688], ["F", "8f", 0.2295, 0.021, 0.6191]], "relaxed_in": "r²SCAN+U (U = 1.4 eV on Ti)", "starting_structure": "a measured one from the Crystallography Open Database"}, "ground_state": {"method": "r²SCAN+U", "program": "dft", "energy_above_hull_meV_per_atom": 0, "band_gap_eV": 2.07, "magnetic_order": "ferromagnetic", "kind_of_order_is_decided_in_this_method": false}, "notes_on_the_results": {"notes": ["With 2% less and more volume (steps of 0.02 in ln V), and the shape and atoms relaxed, in the same magnetic order, the pressure changes by +1.60 and −1.49 GPa, which is a bulk modulus of 77.3 GPa. Each 1% of volume changes a by 0.30%, b by 0.34% and c by 0.35%, and the angles too.", "The r²SCAN+U gap changes by −13 meV when squeezed and by +14 meV when stretched, so dE/d ln V is 0.68 eV and dE/dP is −8.7 meV per GPa.", "The gap stays direct, so the least direct gap has nearly the same slope.", "The integral of the spin density's size, which is 0.15 μB per atom, changes by −0.11% when squeezed and by +0.11% when stretched, so d ln m/d ln V is 0.05. The net moment doesn't change.", "A slope of under 1 eV in the volume is within the method's error, so even its sign is unsure.", "The remaining notes are on the crystal's structure and ground state.", "The magnetic order is undecided, since the lowest states are too close to rank with confidence."]}, "run_times": {"this_property": ["r²SCAN+U relaxation in a fixed cell, 7 runs (14 atoms, 192 k-points, spin-polarised): from 14 s (1 step) to 39 s (5 steps) on 16 vCPUs (AMD EPYC), summing to 3.5 min.", "r²SCAN+U single point with band energies, 3 runs (14 atoms, 192 k-points, spin-polarised): from 16 s (bands at 60 k-points) to 18 s (bands at 56 k-points) on 16 vCPUs, summing to 52 s.", "Together these used 69 vCPU-minutes."]}}